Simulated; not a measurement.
{"material": "amorphous Al₅₈Si₄₂ oxynitride with 24% N", "family": "silicate, aluminate and oxynitride glasses", "design": {"Al": 58, "Mg": 0, "Sr": 0, "La": 0, "Y": 0, "Sc": 0, "Ta": 0, "Ti": 0, "nitrogen": 24}, "nominal_atomic_percent": {"Al": 22.95, "Si": 16.62, "O": 45.92, "N": 14.5}, "method": "A learned potential (a NEP fitted to r²SCAN) cooled 16 melts of about 400 atoms from 3692 K at 7 K/ps in LAMMPS. Anions were kept from pairing in the melts, and any percentage of N in the name is of the anions. The densities and neighbours are the potential's, at 300 K, over the 16 that stayed amorphous. The mean coordination counts the anions around a cation, which lie within 2.4 Å of Al and 2.1 Å of Si, or 0.1 Å more for nitrogen. The neighbours are counted in the same way. The rest are means over small cells, which the potential quenched faster. r²SCAN in the DFT code relaxed the atoms without spin, in a cell whose volume the potential had set, and HSE06 was run on the result. A gap lies between a cell's highest filled and lowest empty levels at Γ, so tail and defect states count. The formation energy is from the elements' crystals and O₂ and N₂ molecules, with no correction. The quench is many orders of magnitude faster than any real melt's, and the glass has no hydrogen or pores, so a deposited film may be denser or lighter. This composition may crystallise, unmix or lose nitrogen when it is really melted.", "check_against_measurements": {"summary": "This method's density was compared with 56 measurements on bulk silicate, aluminate and oxynitride glasses, of which 23 were new after the potential's last refit. It was 4% low on average and 11% low at worst, in the only glass with Ta, and a change between two glasses was off by 3.7% (root mean square). Only one glass had Ti, and every one with nitrogen also had Mg, Sr, Sc, Y or La. The number density is the same quantity over the known mean mass, so it has the same errors. No deposited film was compared, and nor was any gap, formation energy or coordination number.", "properties": {"density": {"bar": "met", "least_change_taken_as_resolved": "8%"}, "number density": {"bar": "met", "least_change_taken_as_resolved": "8%"}}}, "density_g_per_cm3": {"mean": 2.782, "standard_error": 0.009}, "atoms_per_nm3": {"mean": 82.764, "standard_error": 0.277}, "mean_coordination": {"mean": 4.182, "standard_error": 0.008}, "formation_energy_ev_per_atom": {"mean": -2.5, "standard_error": 0.013}, "r2scan_gap_ev": {"mean": 3.429, "standard_error": 0.133}, "hse06_gap_ev": {"mean": 4.363, "standard_error": 0.136}, "each_glass_density_g_per_cm3": [2.772, 2.742, 2.798, 2.801, 2.8, 2.805, 2.758, 2.787, 2.756, 2.761, 2.765, 2.804, 2.739, 2.759, 2.765, 2.894], "neighbours": {"Al": {"O": {"number": 3.333, "distance_angstrom": 1.829}, "N": {"number": 0.977, "distance_angstrom": 1.902}}, "Si": {"O": {"number": 2.515, "distance_angstrom": 1.649}, "N": {"number": 1.491, "distance_angstrom": 1.723}}}, "small_cells": {"asked": 6, "relaxed": 6, "with_hse06": 6, "whose_relaxation_ended_early": 0, "with_crystalline_order": 0}, "run_times": ["a learned potential's quench at 7 K/ps in LAMMPS, 4 melts to a run, 4 runs (399 to 402 atoms): 3,835 to 3,866 s each on 4 vCPUs (AMD EPYC).", "a learned potential's quench of 6 small cells in LAMMPS (81 atoms): 208 s on 4 vCPUs (Intel Xeon).", "r²SCAN relaxation, 6 runs (78 to 81 atoms): 27 to 40 s each on 16 vCPUs (AMD EPYC, Intel Xeon).", "r²SCAN single point, 6 runs (78 to 81 atoms): 5 to 10 s each on 16 vCPUs (AMD EPYC).", "HSE06 single point, 6 runs (78 to 81 atoms): 10 to 21 s each on 16 vCPUs (AMD EPYC, Intel Xeon)."]}